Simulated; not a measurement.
{"formula": "Nb3Mo2Ru", "space_group": "Cmmm", "property": "relaxed structure and formation energy", "method": {"name": "r²SCAN", "program": "dft", "known_error": "On alloys and other crystals with few anions or none in our tests, it missed measured formation enthalpies by 0.05 eV per atom and volumes by 1.5% on average. Its competing phases and elements may have used any of our builds. Put on one zero, their energies agreed within 0.13 meV per atom in nine of ten, but about one magnetic run in fifty ended in another state."}, "notes": ["A learned potential took the relaxation's first steps, and DFT finished it. No distortion of lower symmetry was looked for, except any that an order of spins or orbitals brings, so the crystal may be unstable against one.", "The hull is built from a list of measured and predicted phases of these elements, in the same method. Most of those were relaxed by a learned potential and then loosely by DFT, which in a few left the potential's cell as it was.", "In our tests the cohesive energies of 22 transition metals missed by 0.4 eV per atom on average, and a compound carries its elements' errors in proportion.", "The states at the Fermi level are averaged over about 0.1 eV.", "A label such as Nb1 counts that element's sites, in the structure's order.", "The formation energy is relative to bcc Nb, bcc Mo and hcp Ru.", "Our list of phases has no other structure of this formula, so none was compared."], "structure": {"cell": {"a": 4.52, "b": 13.595, "c": 6.395}, "sites": [["Nb", "4k", 0, 0, 0.2501], ["Nb", "8n", 0, 0.3332, 0.2489], ["Mo", "2b", 0.5, 0, 0], ["Mo", "2c", 0.5, 0, 0.5], ["Mo", "4i", 0, 0.1676, 0], ["Ru", "4j", 0, 0.1679, 0.5]], "relaxed_in": "r²SCAN", "before_relaxation": {"source": "a calculated one from the Alexandria database", "space_group": "Cmmm", "cell": {"a": 4.544, "b": 13.665, "c": 6.424}, "sites": [["Nb", "4k", 0, 0, 0.2496], ["Nb", "8n", 0, 0.3333, 0.2487], ["Mo", "2b", 0.5, 0, 0], ["Mo", "2c", 0.5, 0, 0.5], ["Mo", "4i", 0, 0.1676, 0], ["Ru", "4j", 0, 0.1675, 0.5]]}}, "values": {"formation_energy_eV_per_atom": -0.234, "energy_above_hull_meV_per_atom": 3, "cohesive_energy_eV_per_atom": 6.38, "band_gap_eV": 0.0, "states_at_fermi_level_per_eV_per_atom": 0.57, "unenhanced_sommerfeld_coefficient_mJ_per_K2_per_mol_of_atoms": 1.35, "density_g_per_cm3": 9.66, "volume_Å3_per_atom": 16.37, "magnetic_order": "none", "dimensions_of_bonding": 3, "is_polar": false, "nearest_neighbours_Å": {"Nb–Mo": 2.76, "Nb–Ru": 2.76}, "neighbours": {"Nb1": "6 Mo (4 at 2.77 and 2 at 2.78 Å), 2 Ru at 2.79 Å and 6 Nb at 3.20 Å", "Nb2": "5 Mo (3 at 2.76, 1 at 2.77 and 1 at 2.78 Å), 3 Ru (1 at 2.76 and 2 at 2.77 Å) and 6 Nb (1 at 3.18, 4 at 3.20 and 1 at 3.21 Å)", "Mo1": "8 Nb at 2.77 Å and 6 Mo (2 at 3.20 and 4 at 3.21 Å)", "Mo2": "8 Nb (4 at 2.77 and 4 at 2.78 Å), 2 Mo at 3.20 Å and 4 Ru at 3.21 Å", "Mo3": "8 Nb (6 at 2.76 and 2 at 2.78 Å), 4 Mo (2 at 3.18 and 2 at 3.21 Å) and 2 Ru at 3.20 Å", "Ru": "8 Nb (2 at 2.76, 4 at 2.77 and 2 at 2.79 Å), 2 Ru at 3.18 Å and 4 Mo (2 at 3.20 and 2 at 3.21 Å)"}, "lowest_mixture_of_other_formulas": [{"formula": "Nb2MoRu", "space_group": "Fm-3m", "share_of_atoms": 0.5, "formation_energy_eV_per_atom": -0.284, "structure_is_from": "the Materials Project"}, {"formula": "Nb6Mo5Ru", "space_group": "Immm", "share_of_atoms": 0.5, "formation_energy_eV_per_atom": -0.19, "structure_is_from": "Alexandria"}], "energy_above_that_mixture_meV_per_atom": 3}, "notes_on_the_results": {"notes": ["The relaxed crystal is itself among the listed phases, one from Alexandria.", "No lower state came from starting with parallel or opposed spins."]}, "run_times": {"relaxation_and_ground_state": ["The learned potential PET-MAD, first guess at the structure, which DFT may not use (12 atoms): 14 s on 4 vCPUs (Intel Xeon).", "r²SCAN single point, 10 runs (12 atoms): from 12 s (160 k-points, light settings) to 35 s (160 k-points, spin-polarised, light settings) on 4 vCPUs (AMD EPYC), summing to 3.9 min.", "r²SCAN single point, 2 runs (24 atoms, 80 k-points, spin-polarised, light settings): 10 to 18 s each on 16 vCPUs (AMD EPYC).", "r²SCAN relaxation, 2 runs (12 atoms): 11 s (432 k-points, 4 steps) and 15 s (192 k-points, 5 steps) on 16 vCPUs (AMD EPYC).", "r²SCAN single point with band energies (12 atoms, 216 k-points, bands at 214 k-points): 13 s on 16 vCPUs (AMD EPYC).", "Together these used 34 vCPU-minutes."]}}